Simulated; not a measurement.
{"material": "amorphous SiO₂/largely crystalline HfO₂ with an oxide layer of 75% Zr and 25% Dy", "family": "dipole layers between amorphous silica and largely crystalline hafnia", "design": {"dopant": "Dy", "codopant": "Zr", "share": 75}, "added_cations_1e14_per_cm2": {"Dy": 1.81, "Zr": 5.44}, "method": "Learned potentials made this structure. NEP89 quenched the two films, and PET-MAD relaxed them, and then, with every mass set to 25 u, melted the middle of the stack at 5000 K, held it at 3200 K for 4.5 ps, cooled it to 1400 K in 9 ps and then to 100 K, and relaxed it. r²SCAN in our DFT code at 500 eV (PAW, Γ point, dipole correction) then relaxed it for up to 12 steps, towards 0.12 eV/Å. Atoms tagged 0 stayed where the potentials put them, and those tagged 2 moved as one body. The undoped stacks' and crystalline oxides' values were calculated beforehand in our DFT code, with the same PAW files. A threshold shift is the vacuum step of a blank, which is the same stack with a layer of HfO₂, less this stack's. The learned potential is poor for open 4f shells, so it melted Y in place of Dy, and only the DFT relaxation tells the two apart. There Dy is trivalent, with its 4f electrons held in the core, so their levels are left out of the gap.", "check_against_measurements": "This method missed its check: for six elements, differences between mean shifts were 0.32 V off, where 0.25 was allowed and predicting no change gives 0.44. That supports a large change's direction, and not its size. The other quantities are unchecked. Measured with Dy alone, in other stacks: about −0.25 V from a 1 nm cap, of which an unknown share reached the interface (Van Elshocht et al., Journal of Vacuum Science and Technology B 27, 209, 2009). No measured shift was compared for Zr.", "limits": "There is no silicon channel, gate metal or fixed charge, and the layer was put at the interface by hand. The potentials have no explicit long-range electrostatics. PET-MAD's energies favour large dipoles more than r²SCAN's do, so it probably exaggerates differences between layers. The slab's free faces can set its gap. The melt's height is fixed by an assumed volume for each oxide, which the added thickness mostly repeats.", "note": "This is one small glass. Its step scatters from glass to glass by 0.6 to 1.2 V, depending on the layer, so only the mean of many is a prediction. A state's shares are as our DFT code divides it among the atoms, and another division would give other shares.", "caution": "Some of these results are doubtful; see the notes after them.", "zero_of_the_shifts": "The blank only adds HfO₂ to HfO₂, which should shift nothing, yet its vacuum step lies 0.26 ± 0.05 V from that of the stack with no layer, for an unknown cause. So the zero of these shifts is unsure by about that much, and those from the blank were mostly more negative than the measured ones. This layer's mean shift is negative from the blank and positive from the stack with no layer, so the calculation doesn't show which way it moves a threshold.", "threshold_shift_of_all_cells_V": {"mean": -0.199, "standard_error": 0.063, "cells": 128, "mean_from_the_stack_with_no_layer": 0.065}, "r2SCAN": {"vacuum_step_hafnia_less_silica_eV": -1.863, "slab_gap_eV": 3.764, "highest_filled_state_shares": {"O": 0.95, "Si": 0.01, "Hf": 0.01, "Zr": 0.03, "Dy": 0.01}, "lowest_empty_state_shares": {"O": 0.4, "Si": 0.0, "Hf": 0.6, "Zr": 0.0, "Dy": 0.0}, "threshold_shift_V": 0.498, "largest_force_left_eV_per_angstrom": 0.278, "dopants": {"Dy": {"effective_coordination_number": 5.09, "oxygen_bond_angstrom": 2.261, "share_of_its_oxygens_on_Si": 0.55, "share_of_its_oxygens_on_Hf": 0.27}, "Zr": {"effective_coordination_number": 5.01, "oxygen_bond_angstrom": 2.056, "share_of_its_oxygens_on_Si": 0.46, "share_of_its_oxygens_on_Hf": 0.46}}, "Si_O_Si_bridges": 39, "oxygens_on_one_Si": 18, "O_O_bonds": 0}, "structure_from_the_learned_potentials": {"cell_angstrom": [10.5, 10.5, 29.0], "elements": "O O O O O Si Si O Si Si Si Si O O O O O O Si O O O Si O Si Si O Si Si O O O O O O Si O O O O Si O O O O Si Si Si O O O Si Si Si O O O O O O O Si O O O Si O O Si Si O O Hf O O O Hf Hf O O O O Hf O O Hf O O Hf O Hf O O O Hf O O O O O Hf Hf O O O O O O O Hf O O O O O O O Hf Hf Hf Hf O O O O O Hf O O Hf Hf O O Hf Hf O O Hf Hf O Hf Hf O O Zr O Zr O O Dy O Zr O O O O O Zr O O O Zr Dy O Zr O O", "tags": "00011101110100101100001110110011101000110001010010101100001001111000111112211211212111211122221112222112222221121112112221112222221211211211122111111111111111111111111", "positions_angstrom": [[0.65, 7.372, 8.499], [7.923, 1.244, 8.728], [8.606, 9.774, 5.715], [2.464, 6.977, 13.488], [5.406, 10.034, 14.515], [8.008, 6.63, 9.83], [7.054, 9.508, 6.158], [6.918, 6.663, 10.993], [8.308, 2.791, 9.095], [6.58, 6.375, 12.589], [3.577, 5.791, 7.09], [3.382, 2.322, 19.114], [9.646, 9.429, 8.023], [1.666, 3.479, 5.163], [8.938, 8.002, 10.084], [0.365, 2.667, 7.261], [8.508, 3.237, 16.863], [4.209, 8.704, 12.525], [6.63, 6.561, 6.893], [2.725, 1.775, 6.784], [2.504, 6.864, 6.491], [7.392, 6.573, 8.338], [3.616, 7.207, 12.395], [3.116, 10.181, 10.456], [10.175, 4.349, 10.441], [6.426, 0.661, 8.465], [5.566, 0.44, 9.798], [9.449, 3.856, 15.662], [10.016, 9.482, 6.454], [9.395, 3.806, 5.39], [9.866, 3.05, 9.522], [9.097, 5.476, 10.021], [4.703, 0.635, 12.346], [0.58, 0.2, 6.272], [3.761, 2.23, 10.585], [1.262, 1.297, 7.274], [8.175, 3.65, 7.703], [7.003, 2.709, 5.464], [3.778, 4.689, 10.818], [7.183, 4.97, 13.051], [0.353, 3.848, 6.114], [1.536, 0.612, 8.703], [5.041, 6.431, 7.182], [6.793, 9.592, 12.184], [3.737, 4.37, 6.344], [5.386, 9.731, 12.89], [5.783, 1.675, 5.773], [3.136, 2.977, 5.779], [7.424, 3.13, 10.412], [4.432, 2.27, 5.046], [3.151, 1.329, 20.388], [7.929, 3.869, 6.117], [2.653, 5.578, 10.126], [1.581, 0.125, 10.224], [6.676, 9.743, 7.73], [6.801, 7.912, 5.988], [5.627, 1.62, 7.408], [6.175, 0.134, 5.331], [7.42, 7.443, 13.494], [0.434, 5.36, 6.731], [0.163, 8.031, 6.038], [10.239, 8.52, 9.213], [0.541, 9.341, 10.353], [9.832, 3.786, 11.938], [4.97, 6.342, 12.704], [0.928, 6.899, 6.944], [2.892, 5.455, 8.521], [7.207, 5.324, 6.006], [4.305, 0.745, 10.755], [3.745, 3.39, 11.757], [1.145, 4.989, 10.353], [2.929, 7.0, 10.891], [9.87, 2.431, 18.287], [1.556, 0.078, 21.941], [10.3, 8.183, 23.951], [8.592, 6.414, 18.309], [6.913, 7.746, 18.455], [3.303, 1.494, 22.424], [8.453, 9.709, 15.226], [10.348, 1.27, 20.073], [6.804, 0.124, 23.896], [3.684, 2.82, 15.858], [10.301, 6.743, 22.428], [1.335, 9.688, 15.006], [3.278, 3.914, 19.506], [8.708, 5.154, 19.829], [5.051, 7.857, 22.137], [3.415, 9.382, 19.647], [10.293, 7.805, 18.49], [8.61, 8.95, 18.296], [5.052, 9.331, 23.526], [8.563, 5.329, 21.942], [3.302, 0.125, 23.897], [8.549, 7.855, 22.14], [5.22, 10.352, 19.758], [5.747, 9.57, 17.908], [1.393, 1.64, 14.509], [6.798, 8.183, 23.954], [5.052, 2.609, 22.134], [6.804, 5.374, 23.896], [5.052, 4.08, 23.525], [1.59, 5.246, 19.861], [10.355, 6.471, 20.295], [10.305, 5.374, 23.901], [3.302, 5.376, 23.899], [3.303, 8.185, 23.952], [8.563, 0.077, 21.942], [1.554, 5.328, 21.942], [10.304, 0.123, 23.899], [3.096, 7.834, 18.228], [9.548, 2.912, 14.346], [8.553, 2.606, 22.139], [3.269, 6.465, 20.299], [10.334, 9.219, 20.126], [0.442, 3.858, 16.454], [1.552, 7.856, 22.141], [1.559, 6.497, 18.339], [1.854, 2.439, 16.218], [3.301, 6.745, 22.426], [6.8, 6.744, 22.428], [1.553, 9.33, 23.527], [4.986, 6.919, 18.44], [8.214, 3.336, 19.367], [4.769, 1.668, 18.59], [5.057, 0.082, 21.941], [10.304, 2.933, 23.949], [8.553, 9.329, 23.526], [6.801, 2.935, 23.95], [1.555, 2.606, 22.137], [1.555, 4.079, 23.526], [8.527, 10.3, 19.836], [3.305, 2.934, 23.951], [6.848, 6.25, 20.233], [5.017, 5.389, 19.752], [6.802, 1.496, 22.426], [0.092, 4.063, 19.356], [6.763, 1.2, 20.24], [8.556, 4.08, 23.526], [1.473, 10.398, 19.764], [8.37, 1.026, 18.267], [6.645, 9.931, 16.069], [10.304, 1.493, 22.425], [5.054, 5.33, 21.94], [5.839, 4.152, 18.514], [1.447, 7.795, 15.019], [3.006, 7.783, 16.324], [8.661, 7.283, 15.228], [10.041, 7.916, 13.843], [10.354, 7.585, 16.443], [5.11, 1.963, 14.399], [6.802, 9.068, 20.121], [6.751, 2.416, 18.115], [0.121, 1.214, 16.816], [7.1, 1.858, 13.611], [2.066, 1.859, 18.259], [7.006, 7.838, 16.408], [8.984, 5.348, 15.318], [0.608, 2.323, 12.785], [1.4, 9.129, 18.2], [5.036, 3.314, 12.696], [1.092, 1.252, 11.207], [10.213, 0.275, 15.033], [8.823, 9.11, 12.428], [2.35, 3.305, 12.586], [7.686, 3.207, 12.458], [6.364, 1.401, 16.366], [9.849, 0.501, 13.056]]}, "structure_after_r2SCAN": {"cell_angstrom": [10.5, 10.5, 29.0], "elements": "O O O O O Si Si O Si Si Si Si O O O O O O Si O O O Si O Si Si O Si Si O O O O O O Si O O O O Si O O O O Si Si Si O O O Si Si Si O O O O O O O Si O O O Si O O Si Si O O Hf O O O Hf Hf O O O O Hf O O Hf O O Hf O Hf O O O Hf O O O O O Hf Hf O O O O O O O Hf O O O O O O O Hf Hf Hf Hf O O O O O Hf O O Hf Hf O O Hf Hf O O Hf Hf O Hf Hf O O Zr O Zr O O Dy O Zr O O O O O Zr O O O Zr Dy O Zr O O", "tags": "00011101110100101100001110110011101000110001010010101100001001111000111112211211212111211122221112222112222221121112112221112222221211211211122111111111111111111111111", "positions_angstrom": [[0.65, 7.372, 8.499], [7.923, 1.244, 8.728], [8.606, 9.774, 5.715], [2.754, 6.986, 13.452], [5.698, 9.826, 14.4], [8.081, 6.547, 9.799], [7.054, 9.508, 6.158], [7.043, 6.507, 11.01], [8.305, 2.792, 9.067], [6.808, 6.333, 12.633], [3.577, 5.791, 7.09], [3.665, 1.956, 19.073], [9.646, 9.429, 8.023], [1.666, 3.479, 5.163], [8.978, 7.935, 10.062], [0.365, 2.667, 7.261], [8.761, 3.021, 16.87], [4.575, 8.594, 12.236], [6.63, 6.561, 6.893], [2.725, 1.775, 6.784], [2.504, 6.864, 6.491], [7.392, 6.573, 8.338], [3.868, 7.139, 12.312], [3.041, 10.152, 10.554], [10.209, 4.253, 10.462], [6.426, 0.661, 8.465], [5.526, 0.365, 9.763], [9.749, 3.724, 15.756], [10.016, 9.482, 6.454], [9.395, 3.806, 5.39], [9.855, 2.981, 9.518], [9.206, 5.426, 9.95], [4.877, 0.524, 12.326], [0.58, 0.2, 6.272], [3.788, 2.134, 10.653], [1.262, 1.297, 7.274], [8.175, 3.65, 7.703], [7.003, 2.709, 5.464], [3.84, 4.581, 10.838], [7.348, 4.945, 13.209], [0.353, 3.848, 6.114], [1.536, 0.612, 8.703], [5.041, 6.431, 7.182], [7.102, 9.611, 12.075], [3.737, 4.37, 6.344], [5.68, 9.638, 12.758], [5.783, 1.675, 5.773], [3.136, 2.977, 5.779], [7.343, 3.198, 10.292], [4.432, 2.27, 5.046], [3.445, 0.977, 20.367], [7.929, 3.869, 6.117], [2.712, 5.476, 10.138], [1.538, 0.173, 10.24], [6.676, 9.743, 7.73], [6.801, 7.912, 5.988], [5.627, 1.62, 7.408], [6.175, 0.134, 5.331], [7.783, 7.409, 13.408], [0.434, 5.36, 6.731], [0.163, 8.031, 6.038], [10.244, 8.519, 9.198], [0.483, 9.373, 10.374], [9.796, 3.693, 11.934], [5.192, 6.279, 12.765], [0.928, 6.899, 6.944], [2.892, 5.455, 8.521], [7.207, 5.324, 6.006], [4.308, 0.642, 10.781], [3.812, 3.298, 11.805], [1.21, 4.868, 10.407], [3.075, 6.894, 10.873], [10.134, 2.09, 18.249], [1.856, -0.322, 21.926], [10.6, 7.783, 23.936], [8.902, 6.092, 18.312], [7.226, 7.419, 18.413], [3.603, 1.094, 22.409], [8.708, 9.528, 15.373], [10.616, 0.9, 20.038], [7.105, -0.275, 23.88], [3.902, 2.474, 15.888], [10.601, 6.343, 22.412], [1.979, 9.483, 15.203], [3.56, 3.544, 19.476], [9.001, 4.799, 19.816], [5.352, 7.458, 22.122], [3.732, 9.022, 19.684], [10.595, 7.473, 18.5], [8.915, 8.623, 18.294], [5.353, 8.931, 23.511], [8.864, 4.929, 21.926], [3.603, -0.275, 23.882], [8.85, 7.455, 22.124], [5.527, 10.009, 19.742], [6.044, 9.265, 17.887], [1.597, 1.345, 14.451], [7.099, 7.784, 23.938], [5.352, 2.209, 22.119], [7.104, 4.974, 23.881], [5.353, 3.68, 23.509], [1.869, 4.863, 19.834], [10.659, 6.102, 20.291], [10.606, 4.974, 23.886], [3.603, 4.976, 23.884], [3.604, 7.785, 23.936], [8.864, -0.322, 21.926], [1.855, 4.928, 21.927], [10.605, -0.277, 23.884], [3.406, 7.452, 18.313], [9.917, 2.876, 14.423], [8.853, 2.206, 22.124], [3.557, 6.098, 20.268], [10.641, 8.866, 20.106], [0.708, 3.54, 16.619], [1.852, 7.456, 22.125], [1.837, 6.132, 18.327], [2.061, 2.086, 16.186], [3.601, 6.345, 22.411], [7.1, 6.345, 22.412], [1.853, 8.93, 23.511], [5.314, 6.588, 18.459], [8.474, 2.993, 19.362], [5.081, 1.338, 18.59], [5.358, -0.318, 21.926], [10.605, 2.534, 23.933], [8.853, 8.929, 23.511], [7.101, 2.535, 23.935], [1.856, 2.206, 22.122], [1.855, 3.68, 23.511], [8.817, 9.978, 19.804], [3.605, 2.534, 23.935], [7.152, 5.873, 20.232], [5.326, 5.039, 19.731], [7.102, 1.096, 22.41], [0.362, 3.681, 19.392], [7.068, 0.826, 20.264], [8.856, 3.68, 23.51], [1.778, 10.057, 19.74], [8.61, 0.707, 18.223], [6.872, 9.681, 16.035], [10.604, 1.093, 22.409], [5.354, 4.93, 21.925], [6.114, 3.848, 18.448], [1.896, 7.602, 15.148], [3.425, 7.376, 16.399], [8.983, 7.193, 15.214], [10.392, 8.164, 13.975], [10.68, 7.422, 16.441], [5.311, 1.728, 14.398], [7.093, 8.707, 20.09], [7.03, 2.129, 18.043], [0.363, 0.852, 16.767], [7.293, 1.857, 13.576], [2.35, 1.462, 18.234], [7.304, 7.56, 16.365], [9.373, 5.252, 15.418], [0.644, 2.261, 12.885], [1.744, 8.765, 18.212], [5.201, 3.2, 12.648], [1.024, 1.334, 11.16], [10.646, -0.228, 14.985], [9.121, 9.052, 12.312], [2.475, 3.208, 12.712], [7.459, 3.228, 12.331], [6.58, 1.145, 16.291], [10.07, 0.331, 13.139]]}, "notes_on_the_results": {"known_limit": "Where our DFT code holds a lanthanide's 4f shell in the core, it uses pslibrary's PAW files with an added f projector. That projector was set by agreement with VASP, so a repeat in VASP isn't wholly independent. "}, "run_times": ["melt and quench of 2 cells with the learned potential PET-MAD, 64 runs (167 atoms): 2,020 to 5,222 s each on 4 vCPUs (AMD EPYC, Intel Xeon).", "r²SCAN relaxation in our DFT code, 128 runs (167 atoms): 122 to 805 s each on 16 vCPUs (AMD EPYC, Intel Xeon).", "HSE06 single point in our DFT code, 4 runs (167 atoms): 458 to 646 s each on 16 vCPUs (AMD EPYC)."]}